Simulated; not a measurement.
{"step": "SiCl3OCH(CH3)2* → CH3CH(CH3)O* + SiCl3*", "face": "Ti₅Si₃(0001)", "about": "Part of a network of reactions for the thermal atomic layer deposition of Ti5Si3 on itself. The slab was cut from the crystal at rev-vdW-DF2's lattice (a = 7.444, c = 5.105 Å), and is 7.7 Å thick, with its lowest 53% of atoms held and Si and Ti outermost. In rev-vdW-DF2 it had the lowest surface energy of 13 endings of 3 low-index faces that aren't polar, each in its smallest cell, at chemical potentials midway between those of the film's equilibria with its two neighbouring solids. It's a magnet in rev-vdW-DF2, with up to 0.3 μB on an atom, and the learned potentials that proposed its structures take no spin. In rev-vdW-DF2's tests of this slab with Cl, CO and an adatom, a finer k-mesh than the energies' moved an energy of adsorption by up to 0.005 eV (0.2%), and more held layers by 0.08 eV (3.8%), where the percentages are of those energies' mean size. The moments lie in the slab's held underside, and the calculated crystal has none. They vary by a few μB a cell with the method and the k-mesh, at little cost in energy. r²SCAN+rVV10 would make the clean slab a stronger magnet, and 10 meV an atom lower than without spin, but that state isn't used.", "method": "Plane-wave PAW DFT in our DFT code. rev-vdW-DF2 made the structures and vibrations, from starts that learned potentials proposed, and r²SCAN+rVV10, optB88-vdW and RPBE are single points on those structures. optB88-vdW is close kin to rev-vdW-DF2, so their agreement shows little, and RPBE has no dispersion, so it binds large fragments too weakly. A star marks what is adsorbed. Each fragment is alone in its cell on a clean face, where a film that grows is crowded and rough. Energies are electronic, with no zero-point energy unless they say so. The slab is Ti54Si36, with its lowest 48 atoms held, in a cell of 1.44 nm² by 27.5 Å, with a dipole correction. Its k-mesh is 2×2 shifted for structures and 3×3 shifted for energies, which are extrapolated from a Gaussian smearing of 0.2 eV. Each energy had a search for lower electronic states. rev-vdW-DF2's also tested for a magnet, and the other methods have spin only where it found one. Wavenumbers are with the slab held still, so by the reduced mass the stretch of a bond to one of its atoms is too low, by up to about half where that atom is much the lighter. Reactants and products are each at their lowest found, and apart, from runs that aren't among those timed here. For a metal complex that any cycle doses, a whole silane, H2, O2, O3 and N2O, that is only among the forms in which it lands from the gas. Free molecules and solids were relaxed in rev-vdW-DF2 too, in cells and meshes of their own, and each method has one cutoff for them and the slab. Atoms count as bonded within 1.22 times the sum of their covalent radii plus 0.1 Å, and hollows of different stacking aren't told apart.", "search": "The learned potential PET-MAD began 36 scans and 80 guesses with the bonds half made, and refined the lowest, which it also tried at 24 other places. Another learned potential climbed from 32 copies of the lowest tops. DFT tried 1 of the lowest paths, and a lower one may exist. Moves between sites and conformers are taken to be faster than the step. One calculator jumped between all these structures, which is the likely cause of any warning on its trajectory's energy.", "known_errors": ["Against 15 barriers of small molecules on Ru, Rh, Ir and NiAl, derived from measurements (three are those of functionals that match molecular beams, one of them RPBE), the mean absolute error was 0.41 eV (46% of the mean size) in rev-vdW-DF2, 0.50 (55%) in r²SCAN+rVV10, 0.35 (39%) in optB88-vdW and 0.16 (18%) in RPBE. On average rev-vdW-DF2 put the 7 from the gas 0.56 eV (77%) too low, the 5 splittings on the surface 0.29 eV (31%) too low and the 3 recombinations 0.28 eV (22%) too high. In rev-vdW-DF2, 29 differences between them of over 0.2 eV (0.87 on average) were 58% off, and 86% had the right sign. So rev-vdW-DF2 missed our pass mark (0.2 eV and 25%, with differences under 50% off and 85% right in sign). RPBE met it. Trends between faces are barely tested. No measured case had a halogen, a precursor or a large ligand, or was on Mo or a silicide.", "A random 162 steps were searched again on PET-MAD alone, about three times as hard and from another seed. In rev-vdW-DF2 its top was over 0.1 eV lower (about 14% of a typical barrier) in 24, and that much higher in 11. Only 10 of the lower ones were converged saddles that lead to the products, and those were at most 0.5 eV lower.", "As a test of the program alone, VASP made r²SCAN+rVV10 single points on the same structures for 1099 steps of smaller fragments without spin. Its barriers differed from our DFT code's by a mean 0.004 eV (0.6% of their mean size), and by at most 0.03."], "outcome": "On the lowest proposed path DFT couldn't converge this step's saddle, so the barrier is only an estimate, which may be too high or too low. The top is no stationary point: DFT relaxed it with its reacting coordinates held where PET-MAD's path was highest, and with springs on any other bond within the adsorbate that was about to part. ", "reaction_energy_eV": {"rev-vdW-DF2": -2.02, "r²SCAN+rVV10": -2.16, "optB88-vdW": -1.92, "RPBE": -1.67, "range": "0.49 eV, 25% of their mean size (0.24 eV without RPBE)", "signs": "agree"}, "in_rev-vdW-DF2": {"apart": {"SiCl3OCH(CH3)2*": "O to 1 Ti; Si to 3 Ti; Cl to 1 Ti (×2)", "CH3CH(CH3)O*": "O to 3 Ti", "SiCl3*": "Cl to 1 Ti (×3); Si to 3 Ti"}, "at_the_top": {"bonds_to_the_slab_Å": {"O11–Ti(s)": [1.85], "Si12–Ti(s)": [2.65, 2.65, 3.12], "Si12–Si(s)": [2.92], "Cl14–Ti(s)": [2.47], "Cl15–Ti(s)": [2.47]}, "own_bonds_Å": {"C1–C5": 1.52, "C5–C7": 1.52, "C5–O11": 1.45, "Si12–Cl13": 2.12, "Si12–Cl14": 2.31, "Si12–Cl15": 2.31}, "bader_charge_e": -1.32, "bader_charges_e": {"C1": 0.02, "C5": 0.48, "C7": 0.02, "O11": -1.1, "Si12": 1.23, "Cl13": -0.69, "Cl14": -0.66, "Cl15": -0.66}, "work_function_eV": {"clean": 4.54, "with_it": 4.5}, "d_band_centre_of_the_bonded_atoms_when_clean_eV": 0.95, "moment_of_the_cell_μB": {"clean": 2.07, "with_it": 1.24}, "largest_move_of_a_slab_atom_Å": 0.41}}, "doubts": ["Some of these results are doubtful; see the notes after them."], "notes_on_the_results": {"doubts": ["SiCl3OCH(CH3)2* has no spin in r²SCAN+rVV10, which would make the slab a stronger magnet. Its energy includes rev-vdW-DF2's change with spin less the clean slab's, of -0.01 eV.", "SiCl3OCH(CH3)2* had the program's warning on its electronic state: unconfirmed state.", "CH3CH(CH3)O* has no spin in r²SCAN+rVV10, which would make the slab a stronger magnet. Its energy includes rev-vdW-DF2's change with spin less the clean slab's, of -0.03 eV.", "CH3CH(CH3)O* had the program's warning on its electronic state: unconfirmed state.", "SiCl3* has no spin in r²SCAN+rVV10, which would make the slab a stronger magnet. Its energy includes rev-vdW-DF2's change with spin less the clean slab's, of -0.01 eV.", "SiCl3* had the program's warning on its electronic state: unconfirmed state.", "The top has no spin in r²SCAN+rVV10, which would make the slab a stronger magnet. Its energy includes rev-vdW-DF2's change with spin less the clean slab's, of -0.01 eV.", "The top had the program's warning on its electronic state: unconfirmed state."]}, "run_times": ["a search for a fragment's poses with the learned potential PET-MAD (105 atoms): 1,519 s on 16 vCPUs (AMD EPYC).", "a search for a step's saddles with the learned potential PET-MAD (105 atoms): 7,673 s on 16 vCPUs (AMD EPYC).", "rev-vdW-DF2 search for a saddle and its ends in our DFT code, with the learned potential PET-MAD choosing the steps (105 atoms): 21,452 s on 16 vCPUs (Intel Xeon).", "rev-vdW-DF2 relaxation of a slab in our DFT code (90 atoms): 360 s on 16 vCPUs (AMD EPYC).", "rev-vdW-DF2 single point on a slab in our DFT code, with a search for lower electronic states, 4 runs (90 to 105 atoms): 103 to 3,225 s each on 16 vCPUs (AMD EPYC, Intel Xeon).", "r²SCAN+rVV10 single point on a slab in our DFT code, with a search for lower electronic states, 2 runs (90 to 105 atoms): 168 to 261 s each on 16 vCPUs (AMD EPYC).", "optB88-vdW single point on a slab in our DFT code, with a search for lower electronic states (90 atoms): 2,312 s on 16 vCPUs (Intel Xeon).", "RPBE single point on a slab in our DFT code, with a search for lower electronic states (90 atoms): 973 s on 16 vCPUs (AMD EPYC).", "searches for saddles and their ends with a learned potential, and not DFT (105 atoms): 48 s on one shared H100.", "rev-vdW-DF2 single point on a slab in our DFT code, with a search for lower electronic states (105 atoms): 878 s on 32 vCPUs (AMD EPYC).", "optB88-vdW single point on a slab in our DFT code, with a search for lower electronic states (105 atoms): 1,039 s on 32 vCPUs (AMD EPYC).", "RPBE single point on a slab in our DFT code, with a search for lower electronic states (105 atoms): 647 s on 32 vCPUs (AMD EPYC).", "rev-vdW-DF2 force constants of an adsorbate by finite differences in our DFT code, 3 runs (105 atoms): 1,628 to 2,087 s each on 16 vCPUs (AMD EPYC, Intel Xeon)."]}